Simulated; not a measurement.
{"formula": "SrGeO3", "space_group": "P-1", "property": "point defect", "of": {"defect": "O vacancy", "site": ["O", "2i", 0.0426, 0.4141, 0.4035]}, "method": {"name": "HSE06 supercell at one k-point, with the atoms held where r²SCAN left them after a search in PBEsol, and corrected for its size", "program": "VASP 6.6.1, with our DFT code for the band gap and the permittivities, and pydefect 0.10.1 for the correction", "known_error": "Seven anion vacancies' levels were 0.5 eV from measured ones on average."}, "notes": ["The remaining notes are on the crystal's structure and ground state.", "The gap in r²SCAN is typically 20 to 30% too narrow, by our tests."], "caution": "Some of these results are doubtful; see the notes after them.", "structure": {"cell": {"a": 8.664, "b": 9.956, "c": 11.178, "alpha": 73.93, "beta": 89.95, "gamma": 77.87}, "sites": [["Sr", "2i", 0.0681, 0.1484, 0.1562], ["Sr", "2i", 0.1011, 0.1488, 0.5155], ["Sr", "2i", 0.2483, 0.4979, 0.0105], ["Sr", "2i", 0.2486, 0.5023, 0.5087], ["Sr", "2i", 0.4153, 0.8501, 0.3371], ["Sr", "2i", 0.4237, 0.8425, 0.9858], ["Ge", "2i", 0.0032, 0.4952, 0.7507], ["Ge", "2i", 0.1056, 0.7909, 0.2165], ["Ge", "2i", 0.2406, 0.2034, 0.861], ["Ge", "2i", 0.2546, 0.7949, 0.7108], ["Ge", "2i", 0.4, 0.2037, 0.359], ["Ge", "2i", 0.4972, 0.5068, 0.7487], ["O", "2i", 0.0037, 0.5866, 0.86], ["O", "2i", 0.0426, 0.4141, 0.4035], ["O", "2i", 0.0774, 0.8963, 0.635], ["O", "2i", 0.0903, 0.1094, 0.8434], ["O", "2i", 0.1234, 0.6265, 0.178], ["O", "2i", 0.1308, 0.7631, 0.3757], ["O", "2i", 0.1849, 0.3684, 0.7403], ["O", "2i", 0.2308, 0.8965, 0.1409], ["O", "2i", 0.2436, 0.76, 0.8708], ["O", "2i", 0.2507, 0.2393, 0.0035], ["O", "2i", 0.2732, 0.1024, 0.3294], ["O", "2i", 0.3148, 0.6288, 0.6745], ["O", "2i", 0.3675, 0.2398, 0.5009], ["O", "2i", 0.3836, 0.3672, 0.2382], ["O", "2i", 0.4015, 0.8937, 0.6467], ["O", "2i", 0.42, 0.0971, 0.8444], ["O", "2i", 0.4539, 0.5865, 0.3588], ["O", "2i", 0.4949, 0.4154, 0.903]], "relaxed_in": "r²SCAN", "starting_structure": "a measured one from the Crystallography Open Database"}, "values": {"host_band_gap_eV": 5.25, "stable_charges": [2, 0], "further_charges_may_be_stable": true, "transition_levels": [{"charges": "+2/0", "above_valence_band_eV": 2.44, "below_conduction_band_eV": 2.81}]}, "ground_state": {"method": "r²SCAN", "program": "our DFT code", "energy_above_hull_meV_per_atom": 0, "magnetic_order": "none"}, "notes_on_the_results": {"notes": ["Charges from +2 to 0 were calculated, in a supercell of 120 atoms whose images lie 11.7 Å apart. There, at one mean-value k-point, away from Γ, VASP relaxed eight defect structures with PBEsol, and then, with r²SCAN, the best at each charge that the defect held. A relaxation stops, often at its first step in the second functional, once it is predicted to gain under 4 meV more in the first or 8 meV in the second, and that gain is counted. One that runs out of steps may have up to 50 meV left. The size correction (after Kumagai and Oba) uses a static permittivity of 8.2 to 10.4 by axis. Of three sites it is on the one that is lowest at a charge of +2, by 1.08 and 1.40 eV in PBEsol. Its other charges were started only there, and on another site its levels may differ. Of the 18 sites that O has, only three were calculated.", "VASP then ran HSE06 on three of the defect's structures and on the perfect cell, with the atoms held. Those are the states that were stable in r²SCAN or might become so, and the hybrid hasn't tested any other charge. The valence-band top is the perfect cell's highest level, moved by r²SCAN's step from its k-point to the true top, and the gap of 5.2 eV is HSE06's by our DFT code.", "As the Fermi level rises through the gap, the defect's charge goes from +2 to 0. (+2/0) lies 2.44 eV above the valence-band top and 2.81 eV below the conduction-band bottom. It takes more than one electron at once (negative U), and there the charge +1 lies 0.38 eV higher. No negative state was found to be stable in the gap.", "Counting from the valence-band top, the study from r²SCAN's energies, in the same gap, has (+2/0) at 2.32 eV.", "At a charge of +2, its nearest Ge (at first 1.71 Å away) moves about 0.9 Å outwards. At a charge of 0, its nearest Ge (at first 1.71 Å away) moves about 0.25 Å inwards.", "No run was made at a negative charge, since the search stops where PBEsol shows no level of the defect's own for more electrons, so such a state isn't ruled out.", "HSE06 often makes so wide a gap too narrow, by a few tenths of an eV or, in the widest, by over 2 eV, so levels may lie further from one edge or both than is given, and one just inside the true gap may be missed."]}, "run_times": {"this_property": ["Our DFT code, r²SCAN single point (60 atoms, 12 k-points): 23 s on 4 vCPUs (Intel Xeon 6975P-C).", "Our DFT code, HSE06 single point with band energies (60 atoms, 8 k-points, bands at 1 k-point): 7.6 min on 32 vCPUs (Intel Xeon).", "Our DFT code, r²SCAN single point with band energies (60 atoms, 24 k-points, bands at 4 k-points): 90 s on 4 vCPUs (Intel Xeon 6975P-C).", "Our DFT code, r²SCAN DFPT Γ-point phonons, permittivity and Born charges with their ground state (60 atoms, 12 k-points, further k-points of its own for the field's response): 6.8 min on 16 vCPUs (AMD EPYC).", "pydefect, finite-size charge corrections, 10 runs: 2 to 5 s each on 4 vCPUs, summing to 32 s.", "Its runs, timed or not, include those on the perfect crystal, and the semilocal search for the defect's structures."]}}